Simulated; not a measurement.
{"formula": "CaRhZn4", "space_group": "F-43m", "property": "plasma frequency and Fermi velocity", "method": {"name": "r²SCAN", "program": "The DFT code and BoltzTraP2 26.3.1", "known_error": "In our tests on 28 metals, its plasma frequencies missed the measured ones by 13% in the median and were mostly too high, most of all in the magnets Fe and FeSn, at 1.7 and 2.6 times the measured."}, "notes": ["BoltzTraP2 interpolated the bands from 511 irreducible k-points. The sums over the Fermi surface are at 300 K, without spin–orbit coupling. The plasma frequency is Drude's, unscreened. All electrons are taken to have one mean free path λ, which isn't calculated. Correlations that make electrons heavier are left out."], "structure": {"cell": {"a": 7.199}, "sites": [["Ca", "4a", 0, 0, 0], ["Rh", "4c", 0.25, 0.25, 0.25], ["Zn", "16e", 0.6236, 0.6236, 0.6236]], "relaxed_in": "r²SCAN", "starting_structure": "a calculated one from the Alexandria database"}, "values": {"plasma_frequency_eV": 4.3, "rms_fermi_velocity_1e5_m_per_s": 4.29, "resistivity_times_mean_free_path_1e-16_ohm_m2": 12.4}, "ground_state": {"method": "r²SCAN", "program": "dft", "energy_above_hull_meV_per_atom": 80, "magnetic_order": "none"}, "notes_on_the_results": {"notes": ["On their own k-mesh, these sums have 0.60 states per eV and atom at the Fermi level."]}, "run_times": {"this_property": ["r²SCAN single point with band energies, 6 runs (6 atoms, 8×8×8 k-mesh): from 9 s (bands at 35 k-points) to 54 s (bands at 320 k-points) on 4 vCPUs (Intel Xeon), summing to 3.1 min.", "r²SCAN single point with band energies (6 atoms, 8×8×8 k-mesh, bands at 511 k-points): 14 s on 16 vCPUs (Intel Xeon).", "BoltzTraP2, band interpolation and Boltzmann transport, 4 runs (6 atoms, 3 bands): from 6 s (35 irreducible k-points) to 9 s (511 irreducible k-points) on 4 vCPUs, summing to 30 s.", "Together these used 18 vCPU-minutes."]}}